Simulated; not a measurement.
{"formula": "KO2", "space_group": "Immm", "property": "Bader charges", "method": {"name": "r²SCAN, with Bader's analysis of the density", "program": "our DFT code", "known_error": "In our tests on over 100 crystals, our DFT code's and VASP's mean charges of an element differed by 0.01 e in the median, and by about 0.3 e at most, in perchlorates, where our DFT code's match a calculation with all the electrons."}, "notes": ["A Bader charge is not an oxidation state: in a salt it's usually smaller, and in an alloy it also counts how the atoms share the space.", "Our own script averages the atoms' charges, and gives any maximum of the density on a bond between two like atoms of a non-metal or metalloid to those atoms.", "The remaining notes are on the crystal's structure and ground state.", "Where the moments lie on non-metals, the gap in r²SCAN can be far narrower than a hybrid functional's.", "r²SCAN can choose the wrong magnetic order, or give one to a crystal that really has none."], "caution": "The crystal's structure or ground state is in some doubt; see the notes after the results.", "values": {"mean_charges_e": {"K": 0.88, "O": -0.44}, "mean_basin_volumes_Å3": {"K": 18.5, "O": 15.9}}, "structure": {"cell": {"a": 3.688, "b": 4.07, "c": 6.714}, "sites": [["K", "2a", 0, 0, 0], ["O", "4i", 0, 0, 0.4007]], "relaxed_in": "r²SCAN", "starting_structure": "a measured one from the Crystallography Open Database"}, "ground_state": {"method": "r²SCAN", "program": "our DFT code", "energy_above_hull_meV_per_atom": 0, "magnetic_order": "ferromagnetic", "kind_of_order_is_decided_in_this_method": false}, "notes_on_the_results": {"notes": ["The remaining notes are on the crystal's structure and ground state.", "Its volume ends 8% smaller than in the measured structure from which it began, which is beyond the usual error.", "The crystal's relaxation began in space group I4/mmm with 3 atoms in the primitive cell, and didn't keep that symmetry.", "The magnetic order is undecided, since the lowest states are too close to rank with confidence."]}, "run_times": {"this_property": ["Our DFT code, r²SCAN single point with Bader charges (6 atoms, 1,008 k-points, spin-polarised): 43 s on 4 vCPUs (Intel Xeon)."]}}